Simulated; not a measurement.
{"formula": "WO2Cl2", "space_group": "Pmc2_1", "property": "point defect", "of": {"defect": "interstitial O"}, "method": {"name": "HSE06 supercell at one k-point, with the atoms held where r²SCAN+rVV10 left them after a search in PBEsol, and corrected for its size", "program": "VASP 6.6.1, with our DFT code for the band gap and the permittivities, and pydefect 0.10.1 for the correction"}, "notes": ["Charges from +4 to −2 were calculated, in a supercell of 50 atoms whose images lie 10.9 Å apart. There, at one mean-value k-point, away from Γ, VASP relaxed 23 defect structures with PBEsol, and then, with r²SCAN+rVV10, the best at each charge that the defect held. A relaxation stops, often at its first step in the second functional, once it is predicted to gain under 4 meV more in the first or 8 meV in the second, and that gain is counted. One that runs out of steps may have up to 50 meV left. The size correction (after Kumagai and Oba) uses a static permittivity of 3.9 to 8.9 by axis.", "In such a compound of W, HSE06's gap may be too wide as well as too narrow, and the levels' depths err with it.", "The remaining notes are on the crystal's structure and ground state.", "The gap in r²SCAN+rVV10 is typically 20 to 30% too narrow, by our tests."], "caution": "Some of these results are doubtful; see the notes after them.", "structure": {"cell": {"a": 7.978, "b": 3.865, "c": 7.623}, "sites": [["W", "2a", 0, 0.0554, 0], ["O", "2a", 0, 0.0071, 0.2308], ["O", "2a", 0, 0.4925, 0.483], ["Cl", "4c", 0.2838, 0.0165, 0.4664]], "relaxed_in": "r²SCAN+rVV10", "starting_structure": "a calculated one from the Materials Project"}, "values": {"host_band_gap_eV": 3.2, "stable_charges": null, "transition_levels": [{"charges": "+4/+3", "above_valence_band_eV": null, "below_conduction_band_eV": null}, {"charges": "+3/+2", "above_valence_band_eV": null, "below_conduction_band_eV": null}, {"charges": "+2/0", "above_valence_band_eV": null, "below_conduction_band_eV": null}]}, "ground_state": {"method": "r²SCAN+rVV10", "program": "our DFT code", "energy_above_hull_meV_per_atom": 17, "magnetic_order": "none"}, "notes_on_the_results": {"notes": ["VASP then ran HSE06 on five of the defect's structures and on the perfect cell, with the atoms held. Those are the states that were stable in r²SCAN or might become so, and the hybrid hasn't tested any other charge. The valence-band top is the perfect cell's highest level, moved by r²SCAN's step from its k-point to the true top, and the gap of 3.2 eV is HSE06's by our DFT code. These values leave out spin–orbit coupling, which narrows the ground state's gap by 0.07 eV.", "The study in r²SCAN has these doubts. At a charge of +2, but for the move of the valence-band top to HSE06's, holes are bound hardly more deeply than in the perfect crystal, if at all, and may lie on the host. So that charge isn't counted. Whether a charge more positive than 0 is stable isn't known, since that turns on an energy that this method can't give. The hybrid ran only on its structures, so a level beside a charge of +2 isn't settled here either.", "As the Fermi level rises through the gap, the defect's charge seems to go from +4 to +3, then +2, then 0. (+4/+3) isn't settled, and came out 0.28 eV above the valence-band top and 2.91 eV below the conduction-band bottom. (+3/+2) isn't settled, and came out 0.32 eV above the valence-band top and 2.88 eV below the conduction-band bottom. (+2/0) isn't settled, and came out 1.28 eV above the valence-band top and 1.92 eV below the conduction-band bottom. It takes more than one electron at once (negative U), and there the charge +1 lies 0.61 eV higher. No negative state was found to be stable in the gap.", "Counting from the valence-band top, the study from r²SCAN+rVV10's energies, in the same gap, has (+4/+3) at 0.04 eV; (+3/+2) at 0.32 eV; (+2/0) at 1.16 eV. Not all of that study's levels are settled.", "At a charge of 0, it has 1 O at 1.49 Å, and one Cl atom has moved 0.9 Å away from it. At a charge of +2, it has 1 O at 1.50 Å, and one Cl atom has moved 2.3 Å away from it. At a charge of +3, with one unpaired electron and 89% of the atoms' spin on two O, it has 1 O at 1.37 Å, and one Cl atom has moved 2.3 Å away from it. At a charge of +4, it has 1 Cl at 1.68 Å and 1 W at 1.94 Å, and one Cl atom has moved 2.2 Å off its site.", "At a charge of +3, HSE06 leaves a force of 2.0 eV/Å, net of any in the perfect cell, on an atom, so that state might gain up to some tenths of an eV by relaxing.", "At a charge of +4 at least one starting structure didn't settle, or rearranged the whole cell, and is left out. That near the valence-band top, and at so high a charge, (+4/+3) may not lie in the gap at all, given the error of the correction for the cell's size.", "Each charge's spin was chosen at a k-point that splits degenerate levels, and in PBEsol unless another came close there, so a higher one may be the true one. Only its likeliest places were calculated, so a lower one may have been missed. At a charge of +2 and +3 it has pushed one Cl so far that it may have taken that atom's site, and left that atom as the interstitial. The two may then cost less apart. Only the nearest neighbours are listed, so longer bonds may be left out.", "The remaining notes are on the crystal's structure and ground state.", "The crystal lies 17 meV per atom above another structure of this formula, one from our own calculations in space group Cc."], "on_the_method": {"known_error": "This sort of defect wasn't checked systematically, but donors' levels deeper than 0.1 eV were 0.3 eV from measured ones on average, and anion vacancies' 0.5 eV."}}, "run_times": {"this_property": ["Our DFT code, r²SCAN single point, 2 runs (10 atoms): 11 s (40 k-points) and 18 s (160 k-points) on 4 vCPUs (AMD EPYC).", "Our DFT code, r²SCAN single point with band energies, 2 runs (10 atoms, 40 k-points): 12 s (bands at 20 k-points) and 24 s (bands at 69 k-points) on 4 vCPUs (AMD EPYC).", "Our DFT code, HSE06 single point with band energies (10 atoms, 54 k-points, bands at 4 k-points): 63 s on 16 vCPUs (AMD EPYC).", "Our DFT code, r²SCAN single point with band energies (10 atoms, 108 k-points, bands at 4 k-points): 10 s on 4 vCPUs (AMD EPYC).", "Our DFT code, r²SCAN DFPT Γ-point phonons, permittivity and Born charges with their ground state (10 atoms, 72 k-points, further k-points of its own for the field's response): 33 s on 16 vCPUs (AMD EPYC).", "pydefect, finite-size charge corrections, 28 runs: 2 to 3 s each on 4 vCPUs, summing to 68 s.", "Its runs, timed or not, include those on the perfect crystal, and the semilocal search for the defect's structures."]}}